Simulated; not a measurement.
{"formula": "Mg14InBi", "space_group": "P-6m2", "property": "relaxed structure and formation energy", "method": {"name": "r²SCAN", "program": "dft", "known_error": "On alloys and other crystals with few anions or none in our tests, it missed measured formation enthalpies by 0.05 eV per atom and volumes by 1.5% on average. Its competing phases and elements may have used any of our builds. Put on one zero, their energies agreed within 0.13 meV per atom in nine of ten, but about one magnetic run in fifty ended in another state."}, "notes": ["A learned potential took the relaxation's first steps, and DFT finished it. No distortion of lower symmetry was looked for, except any that an order of spins or orbitals brings, so the crystal may be unstable against one.", "The values with spin–orbit coupling rest on a further run, with no atom moved. All the others leave it out.", "The hull is built from a list of measured and predicted phases of these elements, in the same method. Most of those were relaxed by a learned potential and then loosely by DFT, which in a few left the potential's cell as it was.", "Without spin–orbit coupling, which lowers free atoms of Tl, Pb, Bi and Po, the cohesive energy is too high.", "The states at the Fermi level are averaged over about 0.1 eV.", "A label such as Mg1 counts that element's sites, in the structure's order.", "The formation energy is relative to hcp Mg, tetragonal In and rhombohedral Bi."], "values": {"formation_energy_eV_per_atom": -0.039, "energy_above_hull_meV_per_atom": 39, "cohesive_energy_eV_per_atom": 1.83, "band_gap_eV": 0.0, "states_at_fermi_level_per_eV_per_atom": 0.35, "unenhanced_sommerfeld_coefficient_mJ_per_K2_per_mol_of_atoms": 0.84, "density_g_per_cm3": 3.01, "volume_Å3_per_atom": 22.93, "magnetic_order": "none", "formation_energy_with_spin_orbit_eV_per_atom": -0.034, "band_gap_with_spin_orbit_eV": 0.0, "states_at_fermi_level_with_spin_orbit_per_eV_per_atom": 0.36, "dimensions_of_bonding": 3, "is_polar": false, "nearest_neighbours_Å": {"Mg–Mg": 3.14, "Mg–In": 3.17, "Mg–Bi": 3.19}, "neighbours": {"Mg1": "12 Mg (3 at 3.18 and 9 at 3.19 Å) [anticuboctahedron]", "Mg2": "10 Mg at 3.15 to 3.21 Å and 2 In at 3.19 Å [anticuboctahedron]", "Mg3": "10 Mg (4 at 3.18, 2 at 3.20 and 4 at 3.22 Å) and 2 Bi at 3.19 Å [anticuboctahedron]", "Mg4": "10 Mg at 3.14 to 3.24 Å, 1 In at 3.17 Å and 1 Bi at 3.24 Å [anticuboctahedron]", "In": "12 Mg (6 at 3.17 and 6 at 3.19 Å) [anticuboctahedron]", "Bi": "12 Mg (6 at 3.19 and 6 at 3.24 Å) [anticuboctahedron]"}, "lowest_mixture_of_other_formulas": [{"formula": "Mg", "share_of_atoms": 0.594}, {"formula": "Mg3In", "space_group": "Pm-3m", "share_of_atoms": 0.25, "formation_energy_eV_per_atom": -0.111, "structure_is_from": "the Materials Project"}, {"formula": "Mg3Bi2", "space_group": "Ia-3", "share_of_atoms": 0.156, "formation_energy_eV_per_atom": -0.324, "structure_is_from": "the Materials Project"}], "energy_above_that_mixture_meV_per_atom": 39}, "structure": {"cell": {"a": 6.378, "c": 10.414}, "sites": [["Mg", "2g", 0, 0, 0.2506], ["Mg", "3j", 0.8342, 0.1658, 0], ["Mg", "3k", 0.8338, 0.1662, 0.5], ["Mg", "6n", 0.5027, 0.4973, 0.2458], ["In", "1c", "1/3", "2/3", 0], ["Bi", "1d", "1/3", "2/3", 0.5]], "relaxed_in": "r²SCAN", "before_relaxation": {"source": "a calculated one, made by putting other elements into a structure from the Materials Project or the Crystallography Open Database and relaxing it with the learned potential PET-OMat", "space_group": "P-6m2", "cell": {"a": 6.376, "c": 10.562}, "sites": [["Mg", "2g", 0, 0, 0.25], ["Mg", "3j", 0.8351, 0.1649, 0], ["Mg", "3k", 0.8334, 0.1666, 0.5], ["Mg", "6n", 0.5031, 0.4969, 0.2434], ["In", "1c", "1/3", "2/3", 0], ["Bi", "1d", "1/3", "2/3", 0.5]]}}, "notes_on_the_results": {"notes": ["Another structure of this formula, one from Alexandria in space group P4/mmm, lies 7 meV per atom below the crystal. That structure has a formation energy of −0.046 eV per atom and 23.1 Å³ per atom, and is listed with 16 atoms in its primitive cell. On its own mesh of k-points, that structure's gap is zero in r²SCAN.", "No moments survive from a start with parallel spins."]}, "run_times": {"relaxation_and_ground_state": ["The learned potential PET-MAD, first guess at the structure, which DFT may not use (16 atoms): 12 s on 4 vCPUs (AMD EPYC).", "r²SCAN single point, 3 runs (16 atoms): from 20 s (144 k-points, light settings) to 39 s (48 k-points, spin-polarised) on 4 vCPUs (AMD EPYC), summing to 93 s.", "r²SCAN single point (16 atoms, 847 k-points): 18 s on 16 vCPUs (AMD EPYC).", "r²SCAN relaxation, 2 runs (16 atoms): 16 s (144 k-points, 6 steps) and 24 s (847 k-points, 4 steps) on 16 vCPUs (AMD EPYC).", "r²SCAN single point with band energies (16 atoms, 144 k-points, bands at 88 k-points): 18 s on 16 vCPUs (AMD EPYC).", "r²SCAN single point with density of states (16 atoms, 75 k-points, 600-point k-mesh for the density of states): 12 s on 16 vCPUs (AMD EPYC).", "r²SCAN+SOC single point with density of states (16 atoms, 75 k-points, 600-point k-mesh for the density of states): 90 s on 16 vCPUs (Intel Xeon).", "Together these used 54 vCPU-minutes."]}}